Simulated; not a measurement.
{"formula": "LuNi2B2C", "space_group": "I4/mmm", "property": "sound speeds, the Debye temperature, and rough estimates of the thermal conductivity", "method": {"name": "Christoffel's equation for sound, starting from the crystal as relaxed in LAK", "program": "VASP 6.6.1", "run_in": "LAK", "by_quantity": ["Debye temperature, longitudinal speed of sound, transverse speed of sound: LAK, from the elastic constants"], "in_general": "The elastic constants, from strained cells in the ground state's own method, give the speeds and the Debye temperature. Cahill's model gives the conductivity of a glass, and Slack's formula a rough one for the crystal, with no scattering calculated and the anharmonicity guessed from Poisson's ratio. In our test on 51 measured crystals, with r²SCAN's elastic constants, Slack's was typically off by a factor of 2.6, either way. The ground state's own program gives the stresses. Our own scripts fit the elastic constants to them, and apply the published formulas."}, "values": {"longitudinal_sound_speed_of_a_polycrystal_in_km/s": 6.03, "shear_sound_speed_of_a_polycrystal_in_km/s": 3.15, "Debye_mean_of_the_sound_speeds_in_km/s": 3.47, "highest_sound_speed_in_any_direction_in_km/s": 6.83, "lowest_sound_speed_in_any_direction_in_km/s": 2.59, "acoustic_impedance_of_a_polycrystal_in_MRayl": 50.7, "Debye_temperature_from_the_elastic_constants_in_K": 468, "least_lattice_thermal_conductivity_at_300_K_by_Cahill's_model_in_W/(m_K)": 1.19, "lattice_thermal_conductivity_at_300_K_by_Slack's_formula_in_W/(m_K)": null}, "structure": {"cell": {"a": 3.476, "c": 10.656}, "sites": [["Lu", "2a", 0, 0, 0], ["Ni", "4d", 0, 0.5, 0.25], ["B", "4e", 0, 0, 0.3607], ["C", "2b", 0, 0, 0.5]], "relaxed_in": "LAK", "starting_structure": "a calculated one from the Materials Project"}, "notes_on_the_results": {"notes": ["Sound, from the elastic constants by VASP's LAK: in a polycrystal 6.03 km/s lengthwise and 3.15 in shear, from a bulk modulus of 195 GPa, a shear modulus of 83.6 GPa and a density of 8.41 g/cm³. Its acoustic impedance is 50.7 MRayl.", "The three waves' speeds in km/s are 5.90, 4.31 and 2.73 along a; 6.32, 2.73 and 2.73 along c. Over all directions they range from 2.59 to 6.83.", "Debye temperature: 468 K, from a mean speed of 3.47 km/s, which is over the single crystal's directions and weights the slowest waves most.", "Cahill's model gives 1.19 W/(m K) at 300 K for the conductivity that its lattice would have as a glass, which is roughly the least that it could have.", "In LAK it is a metal, whose electrons carry and scatter heat, so Slack's estimate is left out."]}, "run_times": {"this_calculation": ["The learned potential PET-OMat, finite-difference Hessian to precondition DFT's relaxation, 4 runs (6 atoms): 5 s each on 4 vCPUs (AMD EPYC), summing to 20 s.", "VASP, LAK relaxation in a fixed cell for the elastic constants, 4 runs (6 atoms, 19×19×19 k-mesh): from 15 min (3 steps) to 69 min (4 steps) on 32 vCPUs, summing to 2.8 h.", "Together these used 89 vCPU-hours."]}}